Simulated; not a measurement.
{"formula": "Rh2O2F3", "space_group": "C2/c", "property": "relaxed structure and formation energy", "method": {"name": "r²SCAN", "program": "dft", "known_error": "On oxides and halides in our tests, it missed measured formation enthalpies by 0.07 eV per atom and volumes by 1% on average. Its competing phases and elements may have used one too. Put on one zero, their energies agreed within 0.13 meV per atom in nine of ten, but about one magnetic run in fifty ended in another state."}, "notes": ["A learned potential took the relaxation's first steps, and DFT finished it. No distortion of lower symmetry was looked for, except any that an order of spins or orbitals brings, so the crystal may be unstable against one.", "The hull is built from a list of measured and predicted phases of these elements, in the same method. Most of those were relaxed by a learned potential and then loosely by DFT, which in a few left the potential's cell as it was.", "In our tests the cohesive energies of 22 transition metals missed by 0.4 eV per atom on average, and a compound carries its elements' errors in proportion.", "A label such as F1 counts that element's sites, in the structure's order.", "The formation energy is relative to fcc Rh, O₂ molecules and F₂ molecules.", "Our list of phases has no other structure of this formula, so none was compared.", "Without a U, r²SCAN can turn an insulating oxide or halide with moments into a metal.", "r²SCAN can give a metal moments that are too large, or that the real one lacks, and can choose the wrong order."], "caution": "Some of these results are doubtful; see the notes after them.", "structure": {"cell": {"a": 12.363, "b": 4.679, "c": 5.409, "beta": 100.94}, "sites": [["Rh", "8f", 0.1516, 0.2404, 0.2911], ["O", "8f", 0.2018, 0.092, 0.632], ["F", "4e", 0, 0.0676, 0.25], ["F", "8f", 0.0978, 0.4167, 0.951]], "relaxed_in": "r²SCAN", "before_relaxation": {"source": "a guess, made by putting other elements into another crystal's structure, and relaxing or resizing it with learned potentials", "space_group": "C2/c", "cell": {"a": 12.349, "b": 4.699, "c": 5.378, "beta": 100.94}, "sites": [["Rh", "8f", 0.1517, 0.2403, 0.2909], ["O", "8f", 0.1998, 0.0991, 0.636], ["F", "4e", 0, 0.0689, 0.25], ["F", "8f", 0.0988, 0.4175, 0.9504]]}}, "values": {"formation_energy_eV_per_atom": -1.46, "energy_above_hull_meV_per_atom": 0, "cohesive_energy_eV_per_atom": 4.2, "band_gap_eV": 0.0, "states_at_fermi_level_per_eV_per_atom": 0.25, "unenhanced_sommerfeld_coefficient_mJ_per_K2_per_mol_of_atoms": 0.59, "density_g_per_cm3": 6.37, "volume_Å3_per_atom": 10.97, "magnetic_order": "antiferromagnetic", "kind_of_order_is_decided_in_this_method": false, "net_moment_μB_per_formula_unit": 0.0, "dimensions_of_bonding": 3, "is_polar": false, "nearest_neighbours_Å": {"Rh–O": 1.94, "Rh–F": 2.0}, "neighbours": {"Rh": "3 O (1 at 1.94, 1 at 1.95 and 1 at 1.96 Å) and 3 F (1 at 2.00 and 2 at 2.01 Å) [RhO₃F₃ octahedron, angles 80 to 99°]", "O": "3 Rh (1 at 1.94, 1 at 1.95 and 1 at 1.96 Å)", "F1": "2 Rh at 2.01 Å (133° apart)", "F2": "2 Rh at 2.00 and 2.01 Å (130° apart)"}, "shortest_distances_of_other_pairs_Å": {"Rh–Rh": 2.99}, "lowest_mixture_of_other_formulas": [{"formula": "RhF3", "space_group": "R-3c", "share_of_atoms": 0.571, "formation_energy_eV_per_atom": -1.811, "structure_is_from": "the Materials Project"}, {"formula": "RhO2", "space_group": "P4_2/mnm", "share_of_atoms": 0.429, "formation_energy_eV_per_atom": -0.956, "structure_is_from": "the Materials Project"}], "energy_above_that_mixture_meV_per_atom": -16}, "notes_on_the_results": {"notes": ["The states at the Fermi level are averaged over about 0.1 eV. Its bands overlap so little that this average may be what gives it most of them, so they and the Sommerfeld coefficient are only rough.", "The relaxed crystal is itself among the listed phases, one built by analogy with a form of Nb₂O₂F₃.", "The magnetic order is undecided, since the lowest states are too close to rank with confidence.", "It has no gap, as the valence and conduction bands overlap, by at least 0.20 eV."]}, "run_times": {"relaxation_and_ground_state": ["The learned potential PET-MAD, first guess at the structure, which DFT may not use (14 atoms): 12 s on 4 vCPUs (AMD EPYC).", "r²SCAN single point, 2 runs (14 atoms): 10 s (192 k-points, light settings) and 12 s (64 k-points, spin-polarised) on 4 vCPUs (AMD EPYC).", "r²SCAN single point, 15 runs (spin-polarised): from 7 s (14 atoms, 240 k-points, light settings) to 49 s (28 atoms, 336 k-points) on 16 vCPUs (AMD EPYC), summing to 4.4 min.", "r²SCAN relaxation, 3 runs (spin-polarised): from 20 s (14 atoms, 240 k-points, 6 steps) to 2.4 min (28 atoms, 140 k-points, 10 steps) on 16 vCPUs (AMD EPYC), summing to 4.0 min.", "r²SCAN single point with band energies, 3 runs (28 atoms, 336 k-points, spin-polarised): from 28 s (bands at 23 k-points) to 57 s (bands at 222 k-points) on 16 vCPUs (AMD EPYC), summing to 2.0 min.", "Together these used 2.8 vCPU-hours."]}}